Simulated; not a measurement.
{"formula": "ZrNb2Al", "space_group": "Cmcm", "property": "optical response and colour of a metal", "method": {"name": "r²SCAN", "program": "dft", "known_error": "In our tests on 21 metals, its reflectance near 633 nm missed the measured one by 4 percentage points in the median, but by 19 to 28 in copper, TiN and AuAl₂, and in an earlier test by 38 in VN."}, "notes": ["The spectrum is that of independent particles, without local fields or spin–orbit coupling. The free electrons' damping isn't calculated, but taken as 0.1 eV. The transitions between bands are smeared by 0.1 eV, and their lifetimes, which would smooth peaks and dips, are left out.", "A reflectance is a flat surface's at normal incidence, and the colour is that of its mirror reflection in daylight. They and ε are means over polarisations. The film is free-standing and has that mean ε, and the sunlight is AM1.5G. The sphere is far smaller than the wavelength, and a value for a range is a mean over photon energy.", "The lowest plasmon is taken as the first energy at which ε₁ rises through zero with an ε₂ under 2, or under 5 if that zero is sharp. The strongest peak of energy loss can lie far higher. Over 8 eV ε₁ often grazes zero, so the plasmon can be many eV wide, and another zero could have counted. Its energy hasn't been tested against measurement."], "structure": {"cell": {"a": 4.286, "b": 20.581, "c": 3.453}, "sites": [["Zr", "4c", 0, 0.1973, 0.25], ["Nb", "4c", 0, 0.5569, 0.25], ["Nb", "4c", 0, 0.9375, 0.25], ["Al", "4c", 0, 0.339, 0.25]], "relaxed_in": "r²SCAN", "starting_structure": "a calculated one from the Alexandria database"}, "values": {"unscreened_plasma_energy_of_free_electrons_eV": 4.5, "least_unscreened_plasma_energy_over_polarisations_eV": 2.98, "polarisation_of_plasmon_and_onset": "along c", "lowest_plasmon_eV": 18.36, "interband_onset_eV": null, "reflectance_percent": {"450 nm": 51, "550 nm": 55, "633 nm": 59, "650 nm": 59}, "permittivity_at_633_nm": {"ε1": -4.5, "ε2": 21}, "interband_ε2": {"0.5 eV": 99, "0.75 eV": 61, "1 eV": 36, "1.25 eV": 33, "1.5 eV": 27, "2 eV": 20, "3 eV": 15, "5 eV": 11}, "plasmonic_quality_−ε1/ε2_at_633_nm": 0.21, "colour_CIELAB": {"L*": 79, "a*": 2, "b*": 5, "C*": 5}, "sunlight_absorbed_by_an_opaque_piece_percent": 37, "daylight_through_a_10_nm_film_percent": 24, "width_of_hyperbolic_range_eV": 0.0, "absorption_of_a_small_sphere_in_water_um2_per_um3": {"400 to 700 nm": 15, "700 to 1350 nm": 4.5}, "mean_interband_ε2_from_800_to_2500_nm": 47}, "ground_state": {"method": "r²SCAN", "program": "dft", "energy_above_hull_meV_per_atom": 65, "magnetic_order": "none"}, "notes_on_the_results": {"notes": ["The free electrons' plasma energy is 4.50 eV (4.1 along a, 3.0 along b and 5.9 along c). The plasmon is given for light polarised along c, where the crystal conducts best. That polarisation's ε₁ first rises through zero at 2.83 eV, but with an ε₂ of 14 that is too damped to count as a plasmon. The lowest zero that is sharp, or has little loss, is the plasmon at 18.36 eV.", "For light polarised along c, the ε₂ of the transitions between bands is already over 1 at 0.3 eV, the lowest energy that is looked at, so no onset is given. A clear window, in which it stays under 1 just above the plasmon, is looked for only where the plasmon lies under 5 eV.", "At 633 nm, by axis, ε is 0.08 + 19i along a, −6.2 + 27i along b and −7.3 + 17i along c. Depending on the polarisation, it reflects 53% along a, 63% along b and 61% along c, a contrast of 10 points.", "The absorption of a small sphere of it in water has no strong, clear peak between 0.5 and 5 eV, but rises to 50 μm² per μm³ by 5 eV. The sphere's plasmon needs ε₁ near −3.5 and a small ε₂.", "From 1.96 eV to 4.01 eV, ε₁ is negative for one polarisation and positive for another, and that is the widest of several such stretches. But to count as hyperbolic it has to be larger in size than ε₂ in both, and no such range is 0.05 eV wide. Within that stretch it comes nearest at 3.65 eV, where ε is −2.9 + 18i along a, 2.0 + 11i along b and −2.7 + 15i along c."]}, "run_times": {"this_property": ["r²SCAN single point with independent-particle optics (8 atoms, 440 k-points, 220-point k-mesh for the optics, 119 bands, k·p interpolation between the k-points): 78 s on 4 vCPUs (AMD EPYC)."]}}